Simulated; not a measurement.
{"formula": "LaMgSn6", "space_group": "P4/mmm", "property": "relaxed structure and formation energy", "method": {"name": "r²SCAN", "program": "dft", "known_error": "On alloys and other crystals with few anions or none in our tests, it missed measured formation enthalpies by 0.05 eV per atom and volumes by 1.5% on average. Its competing phases and elements may have used any of our builds. Put on one zero, their energies agreed within 0.13 meV per atom in nine of ten, but about one magnetic run in fifty ended in another state."}, "notes": ["A learned potential took the relaxation's first steps, and DFT finished it. No distortion of lower symmetry was looked for, except any that an order of spins or orbitals brings, so the crystal may be unstable against one.", "The values with spin–orbit coupling rest on a further run, with no atom moved. All the others leave it out.", "The hull is built from a list of measured and predicted phases of these elements, in the same method. Most of those were relaxed by a learned potential and then loosely by DFT, which in a few left the potential's cell as it was.", "The states at the Fermi level are averaged over about 0.1 eV.", "A label such as Sn1 counts that element's sites, in the structure's order.", "The formation energy is relative to double hcp La, hcp Mg and grey Sn.", "Our list of phases has no other structure of this formula, so none was compared.", "r²SCAN puts grey tin, the reference for Sn, about 0.1 eV per atom too far below white tin, the metal (against the real difference in Mehl et al., arXiv:2010.07168). So a metal's formation energy can be about 0.1 eV too high for each Sn atom, as our fit to measured intermetallics also finds, with a wide scatter. That changes its energy above the hull only where elemental Sn is a competing phase."], "values": {"formation_energy_eV_per_atom": -0.258, "energy_above_hull_meV_per_atom": 71, "cohesive_energy_eV_per_atom": 3.41, "band_gap_eV": 0.0, "states_at_fermi_level_per_eV_per_atom": 0.47, "unenhanced_sommerfeld_coefficient_mJ_per_K2_per_mol_of_atoms": 1.1, "density_g_per_cm3": 6.85, "volume_Å3_per_atom": 26.54, "magnetic_order": "none", "formation_energy_with_spin_orbit_eV_per_atom": -0.257, "band_gap_with_spin_orbit_eV": 0.0, "states_at_fermi_level_with_spin_orbit_per_eV_per_atom": 0.47, "dimensions_of_bonding": 3, "is_polar": false, "nearest_neighbours_Å": {"Sn–Sn": 3.15, "Mg–Sn": 3.17, "La–Sn": 3.44}, "neighbours": {"La": "12 Sn (4 at 3.44 and 8 at 3.46 Å) [cuboctahedron]", "Mg": "12 Sn (8 at 3.17 and 4 at 3.44 Å) [cuboctahedron]", "Sn1": "8 Sn at 3.32 Å, 2 La at 3.44 Å and 2 Mg at 3.44 Å", "Sn2": "6 Sn (2 at 3.15 and 4 at 3.32 Å), 2 Mg at 3.17 Å and 2 La at 3.46 Å"}, "lowest_mixture_of_other_formulas": [{"formula": "La2Sn5", "space_group": "Cmmm", "share_of_atoms": 0.438, "formation_energy_eV_per_atom": -0.641, "structure_is_from": "the Materials Project"}, {"formula": "Sn", "share_of_atoms": 0.375}, {"formula": "Mg2Sn", "space_group": "Fm-3m", "share_of_atoms": 0.188, "formation_energy_eV_per_atom": -0.26, "structure_is_from": "the Materials Project"}], "energy_above_that_mixture_meV_per_atom": 71}, "structure": {"cell": {"a": 6.874, "c": 4.494}, "sites": [["La", "1a", 0, 0, 0], ["Mg", "1c", 0.5, 0.5, 0], ["Sn", "2f", 0, 0.5, 0], ["Sn", "4k", 0.2706, 0.2706, 0.5]], "relaxed_in": "r²SCAN", "before_relaxation": {"source": "a calculated one from the Alexandria database", "space_group": "P4/mmm", "cell": {"a": 6.864, "c": 4.543}, "sites": [["La", "1a", 0, 0, 0], ["Mg", "1c", 0.5, 0.5, 0], ["Sn", "2f", 0, 0.5, 0], ["Sn", "4k", 0.2682, 0.2682, 0.5]]}}, "notes_on_the_results": {"notes": ["The relaxed crystal is itself among the listed phases, one from Alexandria.", "No moments survive from a start with parallel spins."]}, "run_times": {"relaxation_and_ground_state": ["The learned potential PET-MAD, first guess at the structure, which DFT may not use (8 atoms): 10 s on 4 vCPUs (AMD EPYC).", "r²SCAN single point, 4 runs (8 atoms): from 6 s (144 k-points, light settings) to 11 s (400 k-points) on 4 vCPUs (AMD EPYC), summing to 37 s.", "r²SCAN relaxation (8 atoms, 180 k-points, 8 steps): 31 s on 4 vCPUs (AMD EPYC).", "r²SCAN relaxation (8 atoms, 400 k-points, 4 steps): 10 s on 16 vCPUs (AMD EPYC).", "r²SCAN single point with band energies (8 atoms, 192 k-points, bands at 128 k-points): 5 s on 16 vCPUs (AMD EPYC).", "r²SCAN single point with density of states (8 atoms, 108 k-points, 864-point k-mesh for the density of states): 14 s on 4 vCPUs (AMD EPYC).", "r²SCAN+SOC single point with density of states (8 atoms, 108 k-points, 864-point k-mesh for the density of states): 15 s on 16 vCPUs (AMD EPYC).", "Together these used 14 vCPU-minutes."]}}